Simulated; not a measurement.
{"material": "amorphous SiO₂/largely crystalline HfO₂ with an oxide layer of 75% Zr and 25% Ta", "family": "dipole layers between amorphous silica and largely crystalline hafnia", "design": {"dopant": "Zr", "codopant": "Ta", "share": 25}, "added_cations_1e14_per_cm2": {"Ta": 1.81, "Zr": 5.44}, "method": "Learned potentials made this structure. NEP89 quenched the two films, and PET-MAD relaxed them, and then, with every mass set to 25 u, melted the middle of the stack at 5000 K, held it at 3200 K for 4.5 ps, cooled it to 1400 K in 9 ps and then to 100 K, and relaxed it. r²SCAN at 500 eV (PAW, Γ point, dipole correction) then relaxed it for up to 12 steps, towards 0.12 eV/Å. Atoms tagged 0 stayed where the potentials put them, and those tagged 2 moved as one body. The undoped stacks' and crystalline oxides' values were calculated beforehand in the DFT code, with the same PAW files. A threshold shift is the vacuum step of a blank, which is the same stack with a layer of HfO₂, less this stack's.", "check_against_measurements": "This method missed its check: for six elements, differences between mean shifts were 0.32 V off, where 0.25 was allowed and predicting no change gives 0.44. That supports a large change's direction, and not its size. The other quantities are unchecked. No measured shift was compared for Zr.", "limits": "There is no silicon channel, gate metal or fixed charge, and the layer was put at the interface by hand. The potentials have no explicit long-range electrostatics. PET-MAD's energies favour large dipoles more than r²SCAN's do, so it probably exaggerates differences between layers. The slab's free faces can set its gap. The melt's height is fixed by an assumed volume for each oxide, which the added thickness mostly repeats.", "note": "This is one small glass. Its step scatters from glass to glass by 0.6 to 1.2 V, depending on the layer, so only the mean of many is a prediction. A state's shares are as the DFT code divides it among the atoms, and another division would give other shares.", "zero_of_the_shifts": "The blank only adds HfO₂ to HfO₂, which should shift nothing, yet its vacuum step lies 0.26 ± 0.05 V from that of the stack with no layer, for an unknown cause. So the zero of these shifts is unsure by about that much, and those from the blank were mostly more negative than the measured ones. This layer's mean shift is negative from the blank and positive from the stack with no layer, so the calculation doesn't show which way it moves a threshold.", "threshold_shift_of_all_cells_V": {"mean": -0.126, "standard_error": 0.059, "cells": 127, "mean_from_the_stack_with_no_layer": 0.139}, "r2SCAN": {"vacuum_step_hafnia_less_silica_eV": -1.375, "slab_gap_eV": 4.163, "highest_filled_state_shares": {"Si": 0.0, "O": 0.95, "Hf": 0.04, "Zr": 0.0, "Ta": 0.0}, "lowest_empty_state_shares": {"Si": 0.0, "O": 0.33, "Hf": 0.11, "Zr": 0.42, "Ta": 0.13}, "threshold_shift_V": -0.404, "largest_force_left_eV_per_angstrom": 0.081, "dopants": {"Ta": {"effective_coordination_number": 4.4, "oxygen_bond_angstrom": 1.89, "share_of_its_oxygens_on_Si": 0.11, "share_of_its_oxygens_on_Hf": 0.56}, "Zr": {"effective_coordination_number": 5.29, "oxygen_bond_angstrom": 2.09, "share_of_its_oxygens_on_Si": 0.31, "share_of_its_oxygens_on_Hf": 0.62}}, "Si_O_Si_bridges": 43, "oxygens_on_one_Si": 10, "O_O_bonds": 0}, "structure_from_the_learned_potentials": {"cell_angstrom": [10.5, 10.5, 29.0], "elements": "Si O O Si O O O O O O O O O O Si O O O O Si O Si O Si O O O Si O O Si O Si Si O O O O O Si O O Si Si Si Si Si O O O O O O Si Si O O O Si Si Si Si O O O O O O Si Si O O O O O Hf O O Hf Hf O O O Hf Hf O Hf O Hf O O Hf O O O O O O O O O O Hf Hf O Hf O Hf Hf Hf O O Hf O O O O O O O O Hf O O O O O O Hf O O Hf O Hf Hf O Hf O Hf Hf Hf O O O Zr O O O O O Zr Zr O O Ta O O O O Zr O O O Zr O O O Zr Ta", "tags": "0110000011001011011111110101001001100110111010111110011011000011000001101222211212122212221112222212212111211111211122111211212112221111222121221111111111111111111111111", "positions_angstrom": [[5.218, 5.362, 7.815], [1.295, 6.065, 11.469], [8.361, 3.878, 9.096], [4.324, 3.213, 5.926], [1.137, 1.319, 5.742], [6.629, 0.207, 5.944], [0.399, 10.289, 7.896], [4.559, 6.758, 7.256], [3.831, 5.544, 11.808], [3.809, 2.281, 12.012], [2.836, 3.386, 5.284], [2.194, 7.564, 6.472], [0.868, 8.089, 9.71], [7.838, 1.337, 8.061], [1.005, 2.768, 9.064], [9.541, 6.194, 9.882], [4.456, 1.588, 6.054], [9.24, 9.443, 9.816], [6.083, 6.82, 11.435], [9.673, 10.049, 14.144], [5.152, 5.468, 9.407], [4.402, 9.84, 9.225], [3.671, 0.413, 10.124], [7.172, 3.097, 11.96], [0.028, 6.51, 5.323], [9.691, 10.178, 12.516], [10.154, 7.907, 7.477], [0.21, 6.972, 10.724], [5.563, 3.87, 5.05], [4.366, 4.037, 7.348], [2.842, 1.266, 11.197], [4.326, 9.26, 6.103], [7.028, 4.199, 5.751], [9.599, 4.91, 8.925], [6.061, 0.23, 15.485], [3.38, 8.829, 8.468], [7.637, 2.713, 5.96], [5.42, 8.98, 10.127], [6.33, 2.035, 12.855], [1.472, 2.885, 6.02], [0.83, 5.284, 17.776], [7.477, 9.036, 11.793], [5.994, 8.427, 11.513], [0.607, 7.782, 6.153], [2.49, 6.098, 12.593], [0.201, 0.11, 6.274], [9.055, 9.139, 11.434], [6.118, 4.175, 11.376], [10.167, 8.64, 14.803], [8.152, 4.04, 12.942], [5.172, 8.936, 12.829], [1.792, 2.91, 7.612], [9.182, 0.542, 5.963], [5.25, 5.487, 11.023], [8.502, 2.26, 9.266], [9.522, 5.233, 7.373], [7.893, 2.153, 10.799], [1.866, 2.189, 10.289], [10.381, 8.952, 8.709], [7.81, 1.194, 6.459], [5.103, 0.162, 6.496], [3.623, 8.076, 7.042], [0.535, 4.286, 9.343], [10.091, 1.942, 9.112], [5.194, 0.178, 8.104], [0.514, 9.245, 5.439], [6.644, 5.122, 7.047], [0.252, 3.848, 5.547], [9.777, 5.136, 5.786], [4.756, 2.092, 13.327], [2.251, 0.142, 12.22], [8.309, 4.967, 5.064], [7.429, 7.008, 14.014], [5.49, 8.502, 22.126], [5.491, 5.783, 21.941], [1.994, 7.038, 23.523], [1.992, 5.784, 21.941], [6.93, 4.706, 15.551], [1.933, 5.557, 19.702], [5.488, 1.782, 23.515], [7.126, 9.67, 20.27], [3.738, 0.489, 23.879], [3.628, 9.82, 20.259], [7.239, 9.62, 22.412], [0.24, 4.375, 22.429], [1.988, 3.258, 22.133], [3.775, 7.375, 16.977], [7.237, 2.93, 23.949], [8.987, 1.782, 23.517], [8.99, 3.261, 22.136], [4.251, 1.968, 19.907], [5.606, 5.791, 19.782], [7.371, 1.732, 19.654], [7.239, 8.184, 23.945], [1.984, 0.534, 21.928], [8.994, 5.789, 21.947], [8.987, 0.536, 21.928], [1.992, 8.504, 22.125], [0.527, 7.21, 19.839], [0.238, 2.929, 23.95], [5.488, 0.532, 21.927], [7.395, 6.941, 19.949], [3.74, 4.372, 22.421], [2.299, 1.706, 20.074], [0.115, 4.662, 20.292], [7.244, 8.377, 18.481], [3.742, 8.186, 23.944], [1.807, 8.982, 19.082], [9.316, 6.178, 19.726], [0.2, 3.335, 18.368], [8.991, 7.228, 17.959], [3.82, 5.031, 20.319], [5.491, 7.036, 23.524], [2.083, 5.17, 13.877], [5.741, 4.39, 18.237], [9.63, 1.589, 17.694], [7.237, 0.488, 23.884], [3.743, 5.741, 23.896], [9.788, 5.693, 15.303], [8.858, 4.344, 18.406], [8.563, 9.934, 18.172], [3.741, 9.621, 22.408], [7.077, 4.414, 20.325], [10.377, 0.784, 14.897], [7.241, 5.741, 23.902], [2.083, 3.486, 19.168], [8.991, 8.507, 22.134], [0.253, 9.815, 20.267], [9.241, 0.582, 19.747], [5.49, 3.257, 22.13], [0.248, 5.742, 23.905], [1.987, 1.782, 23.516], [3.692, 5.167, 16.472], [5.371, 0.366, 19.844], [10.399, 7.542, 16.43], [8.136, 10.224, 14.637], [0.242, 9.623, 22.41], [0.235, 0.488, 23.885], [8.993, 7.039, 23.53], [4.276, 0.121, 16.364], [7.24, 4.375, 22.427], [0.112, 2.036, 20.02], [3.738, 2.93, 23.945], [0.245, 8.185, 23.943], [3.149, 9.506, 13.592], [5.449, 7.192, 18.245], [5.894, 10.327, 17.953], [4.244, 0.73, 14.037], [4.66, 3.336, 14.35], [2.662, 7.647, 13.065], [6.53, 8.825, 14.616], [1.759, 4.905, 15.842], [9.803, 7.754, 11.814], [2.802, 7.137, 18.792], [8.148, 5.353, 14.388], [3.402, 9.22, 17.63], [4.132, 2.03, 16.804], [1.178, 2.934, 16.51], [6.934, 2.416, 16.996], [0.979, 0.799, 16.543], [4.555, 8.531, 15.383], [1.902, 0.657, 18.458], [1.842, 6.998, 16.108], [5.126, 3.637, 16.248], [7.226, 8.553, 16.435], [2.394, 10.331, 15.431], [0.632, 9.165, 17.422], [7.646, 0.457, 16.671], [7.288, 3.339, 18.682]]}, "structure_after_r2SCAN": {"cell_angstrom": [10.5, 10.5, 29.0], "elements": "Si O O Si O O O O O O O O O O Si O O O O Si O Si O Si O O O Si O O Si O Si Si O O O O O Si O O Si Si Si Si Si O O O O O O Si Si O O O Si Si Si Si O O O O O O Si Si O O O O O Hf O O Hf Hf O O O Hf Hf O Hf O Hf O O Hf O O O O O O O O O O Hf Hf O Hf O Hf Hf Hf O O Hf O O O O O O O O Hf O O O O O O Hf O O Hf O Hf Hf O Hf O Hf Hf Hf O O O Zr O O O O O Zr Zr O O Ta O O O O Zr O O O Zr O O O Zr Ta", "tags": "0110000011001011011111110101001001100110111010111110011011000011000001101222211212122212221112222212212111211111211122111211212112221111222121221111111111111111111111111", "positions_angstrom": [[5.218, 5.362, 7.815], [1.326, 6.03, 11.353], [8.376, 3.865, 9.103], [4.324, 3.213, 5.926], [1.137, 1.319, 5.742], [6.629, 0.207, 5.944], [0.399, 10.289, 7.896], [4.559, 6.758, 7.256], [3.881, 5.501, 11.722], [3.796, 2.281, 11.931], [2.836, 3.386, 5.284], [2.194, 7.564, 6.472], [0.884, 8.123, 9.709], [7.838, 1.337, 8.061], [1.012, 2.737, 9.046], [9.559, 6.198, 9.843], [4.456, 1.588, 6.054], [9.187, 9.39, 9.756], [6.159, 6.762, 11.387], [9.798, 10.061, 13.969], [5.187, 5.447, 9.391], [4.461, 9.784, 9.21], [3.818, 0.279, 10.25], [7.226, 3.038, 11.904], [0.028, 6.51, 5.323], [9.76, 10.206, 12.345], [10.154, 7.907, 7.477], [0.231, 6.97, 10.68], [5.563, 3.87, 5.05], [4.366, 4.037, 7.348], [2.866, 1.203, 11.158], [4.326, 9.26, 6.103], [7.028, 4.199, 5.751], [9.616, 4.89, 8.92], [6.171, 0.186, 15.221], [3.38, 8.829, 8.468], [7.637, 2.713, 5.96], [5.561, 8.856, 9.944], [6.352, 1.968, 12.749], [1.472, 2.885, 6.02], [0.976, 5.3, 17.546], [7.503, 8.995, 11.783], [6.043, 8.366, 11.385], [0.607, 7.782, 6.153], [2.53, 6.051, 12.461], [0.201, 0.11, 6.274], [9.072, 9.11, 11.372], [6.169, 4.122, 11.332], [10.383, 8.67, 14.575], [8.242, 3.954, 12.848], [5.169, 8.912, 12.634], [1.792, 2.91, 7.612], [9.182, 0.542, 5.963], [5.315, 5.436, 10.991], [8.522, 2.246, 9.242], [9.522, 5.233, 7.373], [7.933, 2.084, 10.76], [1.915, 2.065, 10.183], [10.381, 8.952, 8.709], [7.81, 1.194, 6.459], [5.103, 0.162, 6.496], [3.623, 8.076, 7.042], [0.538, 4.248, 9.361], [10.102, 1.921, 9.076], [5.194, 0.178, 8.104], [0.514, 9.245, 5.439], [6.644, 5.122, 7.047], [0.252, 3.848, 5.547], [9.777, 5.136, 5.786], [4.783, 2.068, 13.207], [2.216, 0.122, 12.177], [8.309, 4.967, 5.064], [7.554, 6.964, 13.831], [5.697, 8.511, 21.846], [5.698, 5.792, 21.662], [2.2, 7.046, 23.243], [2.2, 5.792, 21.662], [7.063, 4.72, 15.411], [2.128, 5.552, 19.444], [5.695, 1.791, 23.235], [7.338, 9.684, 19.985], [3.945, 0.498, 23.6], [3.852, 9.802, 19.989], [7.446, 9.628, 22.132], [0.448, 4.383, 22.149], [2.194, 3.266, 21.853], [3.935, 7.355, 16.736], [7.444, 2.938, 23.669], [9.194, 1.791, 23.238], [9.197, 3.269, 21.856], [4.433, 1.978, 19.673], [5.803, 5.778, 19.519], [7.533, 1.725, 19.394], [7.446, 8.192, 23.666], [2.19, 0.542, 21.648], [9.201, 5.797, 21.668], [9.194, 0.544, 21.649], [2.199, 8.513, 21.845], [0.704, 7.213, 19.586], [0.445, 2.937, 23.671], [5.695, 0.54, 21.648], [7.581, 6.934, 19.686], [3.947, 4.381, 22.142], [2.482, 1.733, 19.817], [0.298, 4.656, 20.025], [7.416, 8.353, 18.21], [3.949, 8.194, 23.664], [2.002, 8.976, 18.847], [9.504, 6.181, 19.46], [0.355, 3.336, 18.158], [9.168, 7.238, 17.702], [4.016, 5.028, 20.05], [5.698, 7.044, 23.244], [2.138, 5.09, 13.707], [5.924, 4.362, 18.007], [9.771, 1.606, 17.52], [7.444, 0.496, 23.604], [3.95, 5.749, 23.617], [9.933, 5.708, 15.11], [9.034, 4.356, 18.124], [8.718, 9.926, 17.852], [3.948, 9.629, 22.128], [7.294, 4.41, 20.05], [10.404, 0.826, 14.751], [7.448, 5.749, 23.622], [2.265, 3.498, 18.9], [9.198, 8.515, 21.854], [0.429, 9.819, 19.995], [9.414, 0.562, 19.46], [5.698, 3.265, 21.85], [0.455, 5.75, 23.625], [2.194, 1.791, 23.236], [3.84, 5.157, 16.292], [5.566, 0.391, 19.579], [10.585, 7.538, 16.197], [8.256, 10.136, 14.448], [0.449, 9.631, 22.13], [0.442, 0.496, 23.605], [9.2, 7.048, 23.25], [4.4, 0.121, 16.138], [7.447, 4.383, 22.147], [0.3, 2.029, 19.787], [3.945, 2.938, 23.666], [0.452, 8.194, 23.664], [3.196, 9.441, 13.455], [5.61, 7.171, 18.007], [6.042, 10.341, 17.686], [4.273, 0.71, 13.916], [4.718, 3.346, 14.188], [2.686, 7.593, 12.929], [6.631, 8.79, 14.376], [1.906, 4.862, 15.668], [9.822, 7.734, 11.781], [2.974, 7.133, 18.549], [8.285, 5.331, 14.235], [3.556, 9.2, 17.391], [4.29, 2.017, 16.613], [1.305, 2.911, 16.308], [7.084, 2.412, 16.727], [1.089, 0.77, 16.355], [4.644, 8.506, 15.142], [2.094, 0.665, 18.212], [2.007, 6.986, 15.885], [5.265, 3.635, 16.062], [7.283, 8.485, 16.192], [2.466, 10.299, 15.258], [0.792, 9.159, 17.212], [7.752, 0.457, 16.402], [7.488, 3.325, 18.412]]}, "run_times": ["melt and quench of 2 cells with the learned potential PET-MAD, 64 runs (169 atoms): 3,575 to 5,745 s each on 4 vCPUs (AMD EPYC).", "r²SCAN relaxation, 128 runs (169 atoms): 101 to 1,097 s each on 16 vCPUs (AMD EPYC, Intel Xeon).", "HSE06 single point, 4 runs (169 atoms): 649 to 826 s each on 16 vCPUs (AMD EPYC, Intel Xeon)."]}